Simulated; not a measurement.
{"layers_of": "NH3", "formula": "H3N", "series": "Only the coverage changes.", "face": "δ-Ni₂Si(100)", "about": "Part of a network of reactions for the thermal atomic layer deposition of Ni2Si on itself. The slab was cut from the crystal at rev-vdW-DF2's lattice (a = 5.016, b = 3.715, c = 7.040 Å), and is 6.9 Å thick, with its lowest 44% of atoms held and Ni outermost. In rev-vdW-DF2 it had the lowest surface energy, by only 1 to 3%, of 57 endings of 9 low-index faces that aren't polar, each in its smallest cell, at chemical potentials midway between those of the film's equilibria with its two neighbouring solids. In rev-vdW-DF2's tests of this slab with Cl, CO and an adatom, a finer k-mesh than the energies' moved an energy of adsorption by up to 0.007 eV (0.5%), a wider cell (where the site was the same) by 0.009 eV (0.7%), and more held layers by 0.07 eV (5.0%), where the percentages are of those energies' mean size. The film is taken to be this form of the crystal, though it may grow in another, or be amorphous.", "method": "Plane-wave PAW DFT in our DFT code. rev-vdW-DF2 made the structures and vibrations, from starts that learned potentials proposed, and r²SCAN+rVV10, optB88-vdW and RPBE are single points on those structures. optB88-vdW is close kin to rev-vdW-DF2, so their agreement shows little. RPBE has no dispersion, so it binds large fragments too weakly, to the slab and to each other. A star marks what is adsorbed. Energies are electronic, with no zero-point energy unless they say so. PET-MAD ran with D3 dispersion. The slab is Ni48Si24, with its lowest 32 atoms held, in a cell of 1.05 nm² by 22.5 Å, with a dipole correction. Its k-mesh is 2×2 shifted for structures and 3×3 for energies, which are extrapolated from a Gaussian smearing of 0.2 eV. Each energy had a search for lower electronic states. rev-vdW-DF2's also tested for a magnet, and the other methods have spin only where it found one. Each layer is the lowest that was found with every copy whole and touching the slab, and with no atom of the slab over about 1.8 Å from its site. It has to repeat with the cell, so an order that doesn't fit is missed. Copies may not come within bonding distance, of about 1.25 single bonds, except by metal, Si or B atoms, or as bare P. Nothing here tests a layer against breaking up, or against a compound of the film.", "known_errors": ["Against 9 binding energies of H, O and small molecules on Ru, Rh and Ir, derived from measurements, the mean absolute error was 0.33 eV (29% of the mean size) in rev-vdW-DF2, 0.49 (43%) in r²SCAN+rVV10, 0.33 (29%) in optB88-vdW and 0.29 (25%) in RPBE. In rev-vdW-DF2, all of them were too strong. RPBE's error is mostly that of NH₃ and two alkanes, which it binds too weakly or not at all. In rev-vdW-DF2, 7 differences between them of over 0.2 eV (0.61 on average) were 25% off, and 100% had the right sign. So rev-vdW-DF2 missed our pass mark (0.2 eV and 25%, with differences under 50% off and 85% right in sign). Trends between faces are barely tested. No measured case had a halogen, a precursor or a large ligand, or was on Mo or a compound.", "Against the 7 densest layers seen in vacuum on Ru and Rh, the mean absolute error was 0.10 of a layer (17% of the mean size) in rev-vdW-DF2, 0.14 (23%) in r²SCAN+rVV10, 0.10 (17%) in optB88-vdW and 0.08 (14%) in RPBE. Ours end where one more molecule binds by under 30 kT, partly at assumed temperatures, and Cl's and Br's were 56% and 31% too dense in rev-vdW-DF2, though slow sticking may limit the measured ones. Against 2 measured falls of binding with coverage on Ru, the mean absolute error was 0.18 eV (41% of the mean size) in rev-vdW-DF2, 0.15 (34%) in r²SCAN+rVV10, 0.18 (40%) in optB88-vdW and 0.07 (16%) in RPBE. So rev-vdW-DF2 met our pass mark (20% in the layers, and 0.2 eV and 50% in the falls). No measured case was of a large ligand, or on Mo or a compound.", "For 42 random fragments and faces, a search twice as long from another seed differed by 0.010 eV a copy on average over 216 counts (4% of their mean change with coverage), and 0.24 at worst, where no atom of the slab had moved by over 0.8 Å. Where one had, it was 0.037 eV a copy on average over 69 counts (11% of their mean change with coverage), and 0.23 at worst.", "In 54 random cases with no spin in the narrower cells, VASP's r²SCAN+rVV10 gave the changes in a copy's mean energy with coverage within 0.011 eV of this program's on average (2.4% of their mean size), and 0.05 eV at worst."], "search": "At each count the learned potential PET-MAD began 64 to 96 relaxations, of ordered and random arrangements and of changes to the lowest. Another learned potential also ranked the lowest, with short anneals. DFT relaxed up to 4 of each count, and a lower one may exist.", "reaction": "NH3(g) → NH3*", "how_to_read": "A further copy's energy is the mean for those added since the row before. Structures have z from the clean slab's highest atom, and leave out H. Distances between copies leave out H. Only the last listed copy vibrates, with everything else still, and it needn't be a typical one.", "clean_face_in_rev-vdW-DF2": {"sides_Å": [[10.24, 0.0], [-0.55, 10.22]], "repeats_of_its_smallest_cell": 4, "work_function_eV": 4.95, "highest_atoms_Å": "Ni 7.19 0.84 -2.36; Ni 4.50 3.40 -2.36; Ni 9.34 8.51 -2.36; Ni 1.80 5.95 -2.36; Ni 5.19 6.83 -1.86; Ni 2.49 9.38 -1.86; Ni 7.89 4.27 -1.86; Ni 0.35 1.72 -1.85; Ni 6.86 8.59 -1.33; Ni 4.71 0.92 -1.33; Ni 9.55 6.03 -1.33; Ni 2.01 3.48 -1.33; Si 8.38 10.20 -0.63; Si 6.24 2.53 -0.63; Si 0.85 7.64 -0.63; Si 3.54 5.09 -0.63; Si 4.67 8.98 -0.65; Si 2.52 1.31 -0.65; Si 7.36 6.42 -0.64; Si -0.17 3.87 -0.65; Ni 3.08 7.30 -0.69; Ni 0.39 9.86 -0.69; Ni 5.78 4.75 -0.69; Ni 8.47 2.20 -0.69; Ni 6.74 0.36 0.00; Ni 4.04 2.91 0.00; Ni 8.88 8.02 0.00; Ni 1.34 5.47 0.00"}, "layers": [{"copies": 1, "per_nm²": 1.0, "each_further_copy_eV": {"rev-vdW-DF2": -1.23, "r²SCAN+rVV10": -1.37, "optB88-vdW": -1.22, "RPBE": -0.83, "range": "0.54 eV, 46% of their mean size (0.15 eV without RPBE)", "signs": "agree"}, "in_rev-vdW-DF2": {"copies_by_their_bonds": {"N to 1 Ni": 1}, "bonds_to_the_slab_Å": {"N–Ni": "2.00"}, "mean_bader_charge_e": 0.14, "work_function_eV": 3.91, "largest_move_of_a_slab_atom_Å": 0.09, "the_last_copy's_wavenumbers_cm-1": "67 89 106 355 580 585 1158 1601 1603 3349 3456 3456", "structure_Å": "N -1.40 7.96 2.09"}}, {"copies": 2, "per_nm²": 1.9, "each_further_copy_eV": {"rev-vdW-DF2": -1.07, "r²SCAN+rVV10": -1.23, "optB88-vdW": -1.05, "RPBE": -0.66, "range": "0.57 eV, 57% of their mean size (0.18 eV without RPBE)", "signs": "agree"}, "mean_of_all_copies_eV": {"rev-vdW-DF2": -1.15, "r²SCAN+rVV10": -1.3, "optB88-vdW": -1.13, "RPBE": -0.74}, "in_rev-vdW-DF2": {"copies_by_their_bonds": {"N to 1 Ni": 2}, "bonds_to_the_slab_Å": {"N–Ni": "2.01"}, "to_the_nearest_other_copy_Å": "7.04", "mean_bader_charge_e": 0.12, "work_function_eV": 3.06, "largest_move_of_a_slab_atom_Å": 0.09, "the_last_copy's_wavenumbers_cm-1": "59 89 106 352 570 573 1127 1596 1599 3343 3457 3458", "structure_Å": "N 1.29 5.42 2.09; N 6.70 0.30 2.09"}}, {"copies": 3, "per_nm²": 2.9, "each_further_copy_eV": {"rev-vdW-DF2": -0.83, "r²SCAN+rVV10": -0.96, "optB88-vdW": -0.81, "RPBE": -0.39, "range": "0.57 eV, 76% of their mean size (0.15 eV without RPBE)", "signs": "agree"}, "mean_of_all_copies_eV": {"rev-vdW-DF2": -1.04, "r²SCAN+rVV10": -1.19, "optB88-vdW": -1.02, "RPBE": -0.62}, "in_rev-vdW-DF2": {"copies_by_their_bonds": {"N to 1 Ni": 3}, "bonds_to_the_slab_Å": {"N–Ni": "2.01 to 2.02"}, "to_the_nearest_other_copy_Å": "4.18 to 4.24", "mean_bader_charge_e": 0.09, "work_function_eV": 2.52, "largest_move_of_a_slab_atom_Å": 0.08, "the_last_copy's_wavenumbers_cm-1": "57 70 89 343 529 552 1089 1592 1593 3340 3456 3457", "structure_Å": "N 7.04 -0.08 2.02; N 0.93 5.72 2.03; N 4.02 2.82 2.06"}}, {"copies": 4, "per_nm²": 3.8, "each_further_copy_eV": {"rev-vdW-DF2": -0.63, "r²SCAN+rVV10": -0.78, "optB88-vdW": -0.59, "RPBE": -0.14, "range": "0.64 eV, 120% of their mean size (0.19 eV without RPBE)", "signs": "agree"}, "mean_of_all_copies_eV": {"rev-vdW-DF2": -0.94, "r²SCAN+rVV10": -1.09, "optB88-vdW": -0.92, "RPBE": -0.5}, "in_rev-vdW-DF2": {"copies_by_their_bonds": {"N to 1 Ni": 4}, "bonds_to_the_slab_Å": {"N–Ni": "2.04"}, "to_the_nearest_other_copy_Å": "3.71", "mean_bader_charge_e": 0.06, "work_function_eV": 2.12, "largest_move_of_a_slab_atom_Å": 0.11, "the_last_copy's_wavenumbers_cm-1": "75 100 129 316 532 557 1081 1573 1588 3288 3396 3441", "structure_Å": "N 6.30 0.67 2.02; N 3.57 3.20 2.01; N 0.90 5.78 2.02; N 8.41 8.31 2.01"}}, {"copies": 5, "per_nm²": 4.8, "each_further_copy_eV": {"rev-vdW-DF2": -0.33, "r²SCAN+rVV10": -0.32, "optB88-vdW": -0.36, "RPBE": 0.12, "range": "0.48 eV, 170% of their mean size (0.04 eV without RPBE)", "signs": "differ, but only by RPBE's"}, "mean_of_all_copies_eV": {"rev-vdW-DF2": -0.82, "r²SCAN+rVV10": -0.93, "optB88-vdW": -0.8, "RPBE": -0.38}, "in_rev-vdW-DF2": {"copies_by_their_bonds": {"N to 1 Ni": 5}, "bonds_to_the_slab_Å": {"N–Ni": "2.04 to 2.07"}, "to_the_nearest_other_copy_Å": "3.61 to 3.73", "mean_bader_charge_e": 0.03, "work_function_eV": 2.13, "largest_move_of_a_slab_atom_Å": 0.37, "the_last_copy's_wavenumbers_cm-1": "94 114 128 290 535 559 1107 1563 1580 3240 3355 3413", "structure_Å": "N 6.21 0.59 2.01; N 8.55 8.45 2.02; N 6.50 4.71 1.63; N 0.97 5.83 2.03; N 3.24 3.02 1.98"}}, {"copies": 6, "per_nm²": 5.7, "each_further_copy_eV": {"rev-vdW-DF2": -0.31, "r²SCAN+rVV10": -0.32, "optB88-vdW": -0.34, "RPBE": 0.2, "range": "0.54 eV, 185% of their mean size (0.03 eV without RPBE)", "signs": "differ, but only by RPBE's"}, "mean_of_all_copies_eV": {"rev-vdW-DF2": -0.73, "r²SCAN+rVV10": -0.83, "optB88-vdW": -0.73, "RPBE": -0.28}, "in_rev-vdW-DF2": {"copies_by_their_bonds": {"N to 1 Ni": 6}, "bonds_to_the_slab_Å": {"N–Ni": "2.05 to 2.07"}, "to_the_nearest_other_copy_Å": "3.54 to 3.55", "mean_bader_charge_e": 0.01, "work_function_eV": 2.19, "largest_move_of_a_slab_atom_Å": 0.36, "the_last_copy's_wavenumbers_cm-1": "74 144 173 283 520 558 1082 1558 1582 3251 3368 3400", "structure_Å": "N 8.16 8.30 1.99; N 3.32 3.19 1.99; N 0.85 5.74 2.01; N 6.24 0.63 2.02; N 6.51 4.66 1.61; N 1.67 -0.45 1.61"}}, {"copies": 7, "per_nm²": 6.7, "each_further_copy_eV": {"rev-vdW-DF2": -0.19, "r²SCAN+rVV10": -0.18, "optB88-vdW": -0.22, "RPBE": 0.34, "range": "0.56 eV, 241% of their mean size (0.04 eV without RPBE)", "signs": "differ, but only by RPBE's"}, "mean_of_all_copies_eV": {"rev-vdW-DF2": -0.66, "r²SCAN+rVV10": -0.74, "optB88-vdW": -0.65, "RPBE": -0.19}, "in_rev-vdW-DF2": {"copies_by_their_bonds": {"N to 1 Ni": 7}, "bonds_to_the_slab_Å": {"N–Ni": "2.05 to 2.10"}, "to_the_nearest_other_copy_Å": "3.42 to 3.59", "mean_bader_charge_e": -0.02, "work_function_eV": 2.32, "largest_move_of_a_slab_atom_Å": 0.39, "the_last_copy's_wavenumbers_cm-1": "74 125 159 280 500 524 1067 1556 1575 3242 3370 3381", "structure_Å": "N 9.33 1.95 1.60; N 3.25 7.70 1.64; N 8.43 8.33 2.01; N 3.20 3.01 1.99; N 6.05 0.61 2.01; N 0.50 5.70 1.97; N 6.30 4.79 1.66"}}, {"copies": 8, "per_nm²": 7.6, "each_further_copy_eV": {"rev-vdW-DF2": -0.09, "r²SCAN+rVV10": -0.09, "optB88-vdW": -0.14, "RPBE": 0.48, "range": "0.62 eV, 310% of their mean size (0.05 eV without RPBE)", "signs": "differ, but only by RPBE's"}, "mean_of_all_copies_eV": {"rev-vdW-DF2": -0.59, "r²SCAN+rVV10": -0.66, "optB88-vdW": -0.59, "RPBE": -0.11}, "in_rev-vdW-DF2": {"copies_by_their_bonds": {"N to 1 Ni": 8}, "bonds_to_the_slab_Å": {"N–Ni": "2.07 to 2.11"}, "to_the_nearest_other_copy_Å": "3.53", "mean_bader_charge_e": -0.04, "work_function_eV": 2.44, "largest_move_of_a_slab_atom_Å": 0.35, "the_last_copy's_wavenumbers_cm-1": "106 147 154 253 498 527 1072 1552 1572 3219 3343 3361", "structure_Å": "N 6.02 0.52 2.01; N 0.63 5.63 2.01; N 9.17 2.06 1.64; N 6.48 4.62 1.64; N 3.78 7.18 1.64; N 3.32 3.08 2.01; N 8.16 8.19 2.01; N 1.63 -0.49 1.64"}}], "denser_layers": "With 9 copies PET-MAD's relaxations left no such layer: a copy rose out of contact with the slab (32 starts). DFT didn't try that count. So the last row is where the search ended, and a real layer may saturate before or after it.", "whether_the_methods_agree_on_further_copies": {"margin_eV": 0.05, "on_each_member's_sign": {"agree": 4, "disagree": 4}, "on_each_pair's_order": {"agree": 27, "disagree": 0, "too_close_to_tell": 1}}, "at_equilibrium": {"about": "Which of these counts, or none, has the lowest free energy under 10 Pa of NH3 as an ideal gas. Every copy is given the last one's harmonic vibrations, or the nearest row's where that copy isn't bound as most are, with modes under 50 cm⁻¹ raised to that. The entropy of their arrangement is left out, so it's rough, and it says nothing of how fast the layer forms, or of whether it reacts instead.", "°C": [200, 300, 400], "copies": {"rev-vdW-DF2": [1, 0, 0], "r²SCAN+rVV10": [2, 1, 0], "optB88-vdW": [1, 0, 0], "RPBE": [0, 0, 0]}, "the_next_lowest_in_rev-vdW-DF2": ["2, at +0.04 eV a cell", "1, at +0.11 eV a cell", "1, at +0.33 eV a cell"]}, "doubts": ["Some of these results are doubtful; see the notes after them."], "notes_on_the_results": {"doubts": ["The layer of 8 had the program's warning on its electronic state: density in vacuum."]}, "run_times": ["a search for a fragment's layers with the learned potential PET-MAD (120 atoms): 2,066 s on 16 vCPUs (AMD EPYC).", "anneals by molecular dynamics, and relaxations with a learned potential, and not DFT, 8 runs (76 to 104 atoms): 24 to 121 s each on one shared H100.", "relaxations with a learned potential, and not DFT, 8 runs (76 to 104 atoms): 1 to 2 s each on one shared H100.", "rev-vdW-DF2 relaxation of a slab in our DFT code, 29 runs (72 to 104 atoms): 23 to 263 s each on 16 vCPUs (AMD EPYC).", "rev-vdW-DF2 single point on a slab in our DFT code, with a search for lower electronic states, 10 runs (72 to 104 atoms): 21 to 399 s each on 16 vCPUs (AMD EPYC).", "r²SCAN+rVV10 single point on a slab in our DFT code, with a search for lower electronic states, 9 runs (72 to 104 atoms): 89 to 211 s each on 16 vCPUs (AMD EPYC).", "optB88-vdW single point on a slab in our DFT code, with a search for lower electronic states, 9 runs (72 to 104 atoms): 32 to 80 s each on 16 vCPUs (AMD EPYC).", "RPBE single point on a slab in our DFT code, with a search for lower electronic states, 9 runs (72 to 104 atoms): 26 to 63 s each on 16 vCPUs (AMD EPYC).", "rev-vdW-DF2 force constants of an adsorbate by finite differences in our DFT code, 8 runs (76 to 104 atoms): 335 to 414 s each on 16 vCPUs (AMD EPYC)."]}